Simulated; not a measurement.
{"formula": "LaIr5Si2", "space_group": "Immm", "property": "optical response and colour of a metal", "method": {"name": "r²SCAN", "program": "dft", "known_error": "In our tests on 21 metals, its reflectance near 633 nm missed the measured one by 4 percentage points in the median, but by 19 to 28 in copper, TiN and AuAl₂, and in an earlier test by 38 in VN."}, "notes": ["The spectrum is that of independent particles, without local fields or spin–orbit coupling. The free electrons' damping isn't calculated, but taken as 0.1 eV. The transitions between bands are smeared by 0.1 eV, and their lifetimes, which would smooth peaks and dips, are left out.", "A reflectance is a flat surface's at normal incidence, and the colour is that of its mirror reflection in daylight. They and ε are means over polarisations. The film is free-standing and has that mean ε, and the sunlight is AM1.5G. The sphere is far smaller than the wavelength, and a value for a range is a mean over photon energy.", "r²SCAN misplaces the f levels of La, so the transitions from or to them are unreliable.", "The lowest plasmon is taken as the first energy at which ε₁ rises through zero with an ε₂ under 2, or under 5 if that zero is sharp. The strongest peak of energy loss can lie far higher. Over 8 eV ε₁ often grazes zero, so the plasmon can be many eV wide, and another zero could have counted. Its energy hasn't been tested against measurement."], "structure": {"cell": {"a": 3.908, "b": 6.881, "c": 9.669}, "sites": [["La", "2a", 0, 0, 0], ["Ir", "2d", 0.5, 0, 0.5], ["Ir", "8l", 0, 0.1978, 0.3526], ["Si", "4j", 0.5, 0, 0.2593]], "relaxed_in": "r²SCAN", "starting_structure": "a calculated one from the Alexandria database"}, "values": {"unscreened_plasma_energy_of_free_electrons_eV": 4.46, "least_unscreened_plasma_energy_over_polarisations_eV": 4.12, "polarisation_of_plasmon_and_onset": "along a", "lowest_plasmon_eV": 15.95, "interband_onset_eV": null, "reflectance_percent": {"450 nm": 51, "550 nm": 54, "633 nm": 56, "650 nm": 56}, "permittivity_at_633_nm": {"ε1": -2.2, "ε2": 21}, "interband_ε2": {"0.5 eV": 60, "0.75 eV": 45, "1 eV": 33, "1.25 eV": 31, "1.5 eV": 31, "2 eV": 20, "3 eV": 14, "5 eV": 8.0}, "plasmonic_quality_−ε1/ε2_at_633_nm": 0.1, "colour_CIELAB": {"L*": 78, "a*": 0, "b*": 3, "C*": 3}, "sunlight_absorbed_by_an_opaque_piece_percent": 40, "daylight_through_a_10_nm_film_percent": 23, "width_of_hyperbolic_range_eV": 0.0, "absorption_of_a_small_sphere_in_water_um2_per_um3": {"400 to 700 nm": 15, "700 to 1350 nm": 5.0}, "mean_interband_ε2_from_800_to_2500_nm": 38}, "ground_state": {"method": "r²SCAN", "program": "dft", "energy_above_hull_meV_per_atom": 52, "magnetic_order": "none"}, "notes_on_the_results": {"notes": ["The free electrons' plasma energy is 4.46 eV (4.9 along a, 4.3 along b and 4.1 along c). The plasmon is given for light polarised along a, where the crystal conducts best. That polarisation's ε₁ first rises through zero at 1.95 eV, but with an ε₂ of 18 that is too damped to count as a plasmon. The lowest zero that is sharp, or has little loss, is the plasmon at 15.95 eV.", "For light polarised along a, the ε₂ of the transitions between bands is already over 1 at 0.3 eV, the lowest energy that is looked at, so no onset is given. A clear window, in which it stays under 1 just above the plasmon, is looked for only where the plasmon lies under 5 eV.", "At 633 nm, by axis, ε is 0.11 + 18i along a, −7.8 + 27i along b and 1.2 + 18i along c. Depending on the polarisation, it reflects 52% along a, 64% along b and 51% along c, a contrast of 13 points.", "The absorption of a small sphere of it in water has no strong, clear peak between 0.5 and 5 eV, but rises to 57 μm² per μm³ by 5 eV. The sphere's plasmon needs ε₁ near −3.5 and a small ε₂.", "From 4.63 eV to 5.63 eV, ε₁ is negative for one polarisation and positive for another, and that is the widest of several such stretches. But to count as hyperbolic it has to be larger in size than ε₂ in both, and no such range is 0.05 eV wide. Within that stretch it comes nearest at 5.00 eV, where ε is −0.63 + 7.6i along a, −0.89 + 8.7i along b and 0.78 + 7.7i along c."]}, "run_times": {"this_property": ["r²SCAN single point with independent-particle optics (8 atoms, 540 k-points, 270-point k-mesh for the optics, 131 bands, k·p interpolation between the k-points): 78 s on 4 vCPUs (Intel Xeon 6975P-C)."]}}